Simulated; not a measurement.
{"formula": "Ba4Y2Cu6NiO15", "space_group": "Cm", "property": "magnetic ground state among collinear orders", "method": {"name": "r²SCAN+U (U = 2.4 eV on Ni)", "program": "dft", "known_error": "On oxides and halides with a U in our tests, it told rightly whether a magnet has a net moment or is an antiferromagnet in 158 of 184, missed measured ordered moments by 0.3 μB on average, and gave an order to 10 of 11 that really have none. Its competing phases and elements may have used any of our builds. Put on one zero, their energies agreed within 0.13 meV per atom in nine of ten, but about one magnetic run in fifty ended in another state."}, "notes": ["The moments are spins alone, and a site's is that within a sphere whose radius is about 0.4 of its atom's shortest bond.", "A label such as Cu7 counts that element's sites, in the structure's order.", "Moments that are too large can reverse the polarisation's sign, as they do in iron.", "r²SCAN binds monovalent Cu in oxides too weakly against divalent Cu and the metal, by about 0.1 eV for each Cu atom in our test against measurement. So it makes Cu₂O unstable against CuO and Cu, though the real one is stable.", "With a U, an order of the d orbitals can distort a crystal far more than it really does."], "caution": "Some of these results are doubtful; see the notes after them.", "values": {"magnetic_order": "ferrimagnetic", "kind_of_order_is_decided_in_this_method": false, "net_moment_μB_per_formula_unit": 0.34, "magnetisation_T": 0.011, "site_moments_μB": {"Cu7": 0.44, "Cu1": -0.45, "Cu8": -0.48, "Cu2": 0.43, "Cu10": 0.41, "Cu4": -0.46, "Cu11": -0.42, "Cu5": 0.47, "Ni2": -1.17, "Ni1": 1.63, "O21": 0.08, "O13": 0.04, "O3": -0.04, "O19": 0.08, "O9": 0.08}, "spin_polarisation_at_fermi_level_percent": -6, "list_of_orders": [{"order": "parallel spins (0.1 μB on Cu)", "energy_meV_per_magnetic_atom": -2.6}, {"order": "spins opposed in none of the Ni–Ni pairs at 3.85 Å, none at 3.87 Å and all at 25.10 Å (0.1 μB on Cu)", "energy_meV_per_magnetic_atom": -2.1}, {"order": "parallel spins (no moment on Cu)", "energy_meV_per_magnetic_atom": 0}, {"order": "the ground state's order (spins opposed in all of the Ni–Ni pairs at 3.85 Å, all at 3.87 Å and half at 25.10 Å)", "energy_meV_per_magnetic_atom": 23}]}, "structure": {"cell": {"a": 7.7, "b": 7.732, "c": 25.14, "beta": 94.39}, "sites": [["Ba", "4b", 0, 0.25, 0], ["Ba", "4b", 0.0422, 0.25, 0.1685], ["Ba", "4b", 0.1155, 0.2499, 0.4619], ["Ba", "4b", 0.4266, 0.2501, 0.7062], ["Y", "4b", 0.0789, 0.25, 0.3153], ["Y", "4b", 0.4633, 0.25, 0.8531], ["Cu", "2a", 0.1566, 0, 0.6259], ["Cu", "2a", 0.2299, 0, 0.9196], ["Cu", "2a", 0.2711, 0, 0.0844], ["Cu", "2a", 0.312, 0, 0.2477], ["Cu", "2a", 0.3458, 0, 0.3827], ["Cu", "2a", 0.3867, 0, 0.545], ["Cu", "2a", 0.6567, 0, 0.6268], ["Cu", "2a", 0.7303, 0, 0.9211], ["Cu", "2a", 0.771, 0, 0.0841], ["Cu", "2a", 0.8124, 0, 0.2492], ["Cu", "2a", 0.8454, 0, 0.3813], ["Cu", "2a", 0.886, 0, 0.5452], ["Ni", "2a", 0.1947, 0, 0.7787], ["Ni", "2a", 0.6959, 0, 0.7834], ["O", "2a", 0.064, 0, 0.2585], ["O", "2a", 0.0924, 0, 0.3719], ["O", "2a", 0.1376, 0, 0.5506], ["O", "2a", 0.1753, 0, 0.7005], ["O", "2a", 0.2527, 0, 0.0108], ["O", "2a", 0.2895, 0, 0.1584], ["O", "2a", 0.3683, 0, 0.4722], ["O", "2a", 0.4054, 0, 0.6196], ["O", "2a", 0.4532, 0, 0.7971], ["O", "2a", 0.4767, 0, 0.91], ["O", "2a", 0.5654, 0, 0.2585], ["O", "2a", 0.5937, 0, 0.3718], ["O", "2a", 0.6379, 0, 0.5511], ["O", "2a", 0.6754, 0, 0.7019], ["O", "2a", 0.7524, 0, 0.0101], ["O", "2a", 0.7895, 0, 0.1577], ["O", "2a", 0.8677, 0, 0.4727], ["O", "2a", 0.9047, 0, 0.6197], ["O", "2a", 0.9454, 0, 0.7971], ["O", "2a", 0.9783, 0, 0.91], ["O", "4b", 0.1988, 0.2546, 0.7957], ["O", "4b", 0.2272, 0.249, 0.9088], ["O", "4b", 0.2714, 0.25, 0.0843], ["O", "4b", 0.315, 0.2507, 0.2598], ["O", "4b", 0.3434, 0.2509, 0.3734]], "relaxed_in": "r²SCAN+U (U = 2.4 eV on Ni)", "starting_structure": "a calculated one from the Materials Project"}, "ground_state": {"method": "r²SCAN+U", "program": "dft", "energy_above_hull_meV_per_atom": 17}, "notes_on_the_results": {"notes": ["By their coarse meshes of k-points, the list's energies can be several meV off.", "The polarisation is averaged over about 0.1 eV, and is negative since it favours the minority spin.", "The crystal's relaxation began in space group Amm2 with 28 atoms in the primitive cell, and didn't keep that symmetry.", "The magnetic order is undecided, since the runs disagree on how the lowest states rank. One of them has a net moment of 1.8 μB per formula unit, and the values are for another. Spins are opposed in all of the Ni1–Ni2 pairs at 3.85 Å and in all at 3.87 Å. The pairs that O bridges at over 140° are Cu–O–Ni at 3.83 Å (180°) and 3.92 Å (180°), all opposed; Cu–O–Cu at 3.85 Å (165 to 170°) and 3.87 Å (163 to 167°), all opposed; and Ni–O–Ni at 3.85 Å (156°) and 3.87 Å (159°), all opposed.", "This is the lowest state found from 21 collinear starts. The list's distances and energies, per Ni, are from rougher runs with fewer k-points, on the structure relaxed from parallel spins. With the two compared states relaxed and with the full k-points, this state lies 24 meV per Ni below the state that is the list's zero. The list leaves out further states, from +32 up.", "This order ends lower than in the list, after a relaxation that shifts atoms by up to 0.07 Å.", "The electrons with a U may settle in several states, and this is the lowest that a search found in this cell. The orbitals with a U have less symmetry than the starting structure, and the atoms were free to follow.", "The crystal comes out as a metal with its U, which suits insulators: a U favours moments, and an order of charges or orbitals that would open a gap can be missed."]}}